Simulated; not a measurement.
{"formula": "MgAg2Ga6", "space_group": "P6/mmm", "property": "plasma frequency and Fermi velocity", "method": {"name": "r²SCAN", "program": "The DFT code and BoltzTraP2 26.3.1", "known_error": "In our tests on 28 metals, its plasma frequencies missed the measured ones by 13% in the median and were mostly too high, most of all in the magnets Fe and FeSn, at 1.7 and 2.6 times the measured."}, "notes": ["BoltzTraP2 interpolated the bands from 1792 irreducible k-points. The sums over the Fermi surface are at 300 K, without spin–orbit coupling. The plasma frequency is Drude's, unscreened. All electrons are taken to have one mean free path λ, which isn't calculated. Correlations that make electrons heavier are left out."], "structure": {"cell": {"a": 8.015, "c": 2.881}, "sites": [["Mg", "1a", 0, 0, 0], ["Ag", "2c", "1/3", "2/3", 0], ["Ga", "6k", 0.3348, 0, 0.5]], "relaxed_in": "r²SCAN", "starting_structure": "a calculated one from the Alexandria database"}, "values": {"plasma_frequency_eV": 8.82, "rms_fermi_velocity_1e5_m_per_s": 12.5, "resistivity_times_mean_free_path_1e-16_ohm_m2": 8.37, "lowest_plasma_frequency_eV": 8.65, "highest_plasma_frequency_eV": 9.14, "resistivity_times_mean_free_path_along_best_axis_1e-16_ohm_m2": 7.53, "resistivity_times_mean_free_path_along_worst_axis_1e-16_ohm_m2": 8.87}, "ground_state": {"method": "r²SCAN", "program": "dft", "energy_above_hull_meV_per_atom": 135, "magnetic_order": "none"}, "notes_on_the_results": {"notes": ["The plasma frequency is 8.65 eV in the ab plane and 9.14 along c, with a root mean square of 8.82. On their own k-mesh, these sums have 0.34 states per eV and atom at the Fermi level.", "The resistivity times λ is 8.87 × 10⁻¹⁶ Ω m² in the ab plane and 7.53 along c, with a harmonic mean of 8.37."]}, "run_times": {"this_property": ["r²SCAN single point with band energies, 2 runs (9 atoms, 350 k-points): 26 s (bands at 63 k-points) and 34 s (bands at 120 k-points) on 4 vCPUs (Intel Xeon).", "r²SCAN single point with band energies, 8 runs (9 atoms, 350 k-points): from 11 s (bands at 320 k-points) to 26 s (bands at 896 k-points) on 16 vCPUs, summing to 2.0 min.", "BoltzTraP2, band interpolation and Boltzmann transport, 5 runs (9 atoms, 7 bands): from 10 s (323 irreducible k-points) to 46 s (1,792 irreducible k-points) on 4 vCPUs (AMD EPYC), summing to 1.7 min.", "Together these used 44 vCPU-minutes."]}}